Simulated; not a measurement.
{"formula": "La2Pt4InSb3", "space_group": "P-4m2", "property": "Bader charges", "method": {"name": "r²SCAN, with Bader's analysis of the density", "program": "our DFT code", "known_error": "In our tests on over 100 crystals, our DFT code's and VASP's mean charges of an element differed by 0.01 e in the median, and by about 0.3 e at most, in perchlorates, where our DFT code's match a calculation with all the electrons."}, "notes": ["Sites are numbered by element in the order of the structure's list, and are given only where an element's atoms differ by 0.05 e or more.", "A Bader charge is not an oxidation state: in a salt it's usually smaller, and in an alloy it also counts how the atoms share the space.", "Our own script averages the atoms' charges, and gives any maximum of the density on a bond between two like atoms of a non-metal or metalloid to those atoms.", "Electrons between the atoms, as in an electride, count as an atom's unless the density has a maximum there.", "The values leave out spin–orbit coupling."], "values": {"mean_charges_e": {"La": 1.64, "Pt": -1.16, "In": 0.56, "Sb": 0.27}, "charges_of_unlike_sites_e": {"Pt1": -0.99, "Pt2": -0.97, "Pt3": -1.35}, "mean_basin_volumes_Å3": {"La": 22.8, "Pt": 24.5, "In": 18.8, "Sb": 21.6}}, "structure": {"cell": {"a": 4.584, "c": 10.816}, "sites": [["La", "2g", 0, 0.5, 0.2359], ["Pt", "1a", 0, 0, 0], ["Pt", "1b", 0.5, 0.5, 0], ["Pt", "2g", 0, 0.5, 0.6311], ["In", "1c", 0.5, 0.5, 0.5], ["Sb", "1d", 0, 0, 0.5], ["Sb", "2g", 0, 0.5, 0.8708]], "relaxed_in": "r²SCAN", "starting_structure": "a calculated one from the Alexandria database"}, "ground_state": {"method": "r²SCAN", "program": "our DFT code", "energy_above_hull_meV_per_atom": 35, "magnetic_order": "none"}, "run_times": {"this_property": ["Our DFT code, r²SCAN single point with Bader charges (10 atoms, 384 k-points): 52 s on 4 vCPUs (AMD EPYC)."]}}